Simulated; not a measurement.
{"formula": "SrPt2Sb2", "space_group": "P4/nmm", "property": "surface energy and work function", "of": {"face": "(1 0 1)", "termination": "half a plane of Sr, with half a plane of Sr at 0.09 Å and PtSb at 1.12 Å beneath it as cut"}, "method": {"name": "r²SCAN on a slab", "program": "dft", "known_error": "In our r²SCAN tests, work functions were 0.2 eV too low on average and up to 0.7 (37 faces of 16 crystals), and five elements' mean surface energies within 21% of measurement; compounds' are untested."}, "notes": ["The surface stress is rough: in our test on one face of a metal, it went from 0.8 to 1.9 N/m with the mesh and the thickness.", "The cut isn't flat, but goes round some atoms.", "The slab is bare and stoichiometric. A learned potential (PET-OMat) chose its cut and starting positions, from which r²SCAN relaxed it, with its middle held. A reconstruction may have been missed, and no other thickness was tried.", "The values leave out spin–orbit coupling."], "caution": "Some of these results are doubtful; see the notes after them.", "structure": {"origin_choice": 2, "cell": {"a": 4.71, "c": 10.55}, "sites": [["Sr", "2c", 0.25, 0.25, 0.2402], ["Pt", "2a", 0.75, 0.25, 0], ["Pt", "2c", 0.25, 0.25, 0.6239], ["Sb", "2b", 0.75, 0.25, 0.5], ["Sb", "2c", 0.25, 0.25, 0.8743]], "relaxed_in": "r²SCAN", "starting_structure": "a calculated one from the Materials Cloud three-dimensional crystals database, as copied in the data set Massive Atomic Diversity", "slab": {"atoms": 60, "thickness_A": 12.9, "surface_cell": {"a": 9.42, "b": 11.55, "gamma": 90.0}}}, "values": {"surface_energy_J_per_m2": 0.69, "work_function_eV": 2.94, "tensile_surface_stress_averaged_over_directions_N_per_m": 1.1, "outer_atoms_move_out_from_slab_middle_A": {"Sr": -0.38}}, "ground_state": {"method": "r²SCAN", "program": "dft", "energy_above_hull_meV_per_atom": 2, "magnetic_order": "none"}, "notes_on_the_results": {"notes": ["Relaxed in a learned potential, the crystal itself gains a little by distorting, which may have lowered this surface energy by up to 0.03 J/m².", "The cut breaks 14.7 Sr–Pt (3.46 to 3.63 Å), 14.7 Sr–Sb (3.54 to 3.61 Å) and 7.4 Pt–Sb (2.69 to 2.70 Å) bonds per nm², for the two new faces together."]}, "run_times": {"this_property": ["The learned potential PET-OMat, first guess at the structure, which DFT may not use (10 atoms): 11 s on 4 vCPUs (AMD EPYC).", "The learned potential PET-OMat, screening and relaxations of candidate slabs, 3 runs (at most 112 atoms): from 38 s (1 face) to 4.4 min (13 faces) on 16 vCPUs (Intel Xeon), summing to 6.0 min.", "r²SCAN relaxation in a fixed cell, 4 runs (cell with vacuum): from 17 s (10 atoms, 64 k-points, 4 steps) to 3.3 min (60 atoms, 16 k-points, 5 steps) on 16 vCPUs (AMD EPYC), summing to 5.5 min.", "r²SCAN single point, 7 runs: from 12 s (10 atoms, 1,008 k-points) to 2.8 min (60 atoms, 30 k-points, cell with vacuum) on 16 vCPUs (AMD EPYC), summing to 7.2 min.", "r²SCAN single point (10 atoms, 144 k-points, cell with vacuum): 26 s on 4 vCPUs (AMD EPYC).", "Together these used 5.0 vCPU-hours.", "These runs were for 4 cuts of its faces together."]}}